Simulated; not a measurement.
{"formula": "FeZr4S8", "space_group": "C2/m", "property": "magnetic ground state among collinear orders", "method": {"name": "r²SCAN", "program": "dft", "known_error": "On metals of V to Ni other than oxides and halides in our tests, it told rightly whether a magnet has a net moment or is an antiferromagnet in 82 of 96, made strong magnets' net moments 14% too large on average, and gave moments to 13 of 22 that have no magnetic order. Its competing phases and elements may have used any of our builds. Put on one zero, their energies agreed within 0.13 meV per atom in nine of ten, but about one magnetic run in fifty ended in another state."}, "notes": ["The moments are spins alone, and a site's is that within a sphere whose radius is about 0.4 of its atom's shortest bond.", "A label such as Zr2 counts that element's sites, in the structure's order.", "Plain r²SCAN's moments in the antiferromagnetic metals that we tested were about right where the measured ones are large, but 1 to 2 μB too high where those are about 2 μB or less. Plain r²SCAN also gives moments, small or large, to many metals that have no magnetic order.", "Without a U, r²SCAN can turn an insulating sulfide or selenide with moments into a metal, as r²SCAN did GaV₄S₈ in our tests, though most such metals had no gap in HSE06 either.", "r²SCAN puts the magnetic metals Cr, Fe and Co too low in energy beside many of their compounds, so this crystal's energy above the hull may be too high."], "caution": "Some of these results are doubtful; see the notes after them.", "structure": {"cell": {"a": 11.753, "b": 7.29, "c": 8.593, "beta": 132.88}, "sites": [["Fe", "2a", 0, 0, 0], ["Zr", "4h", 0, 0.2556, 0.5], ["Zr", "4i", 0.258, 0, 0.0036], ["S", "4i", 0.0374, 0, 0.3275], ["S", "4i", 0.4537, 0, 0.6634], ["S", "8j", 0.2041, 0.2437, 0.1663]], "relaxed_in": "r²SCAN", "starting_structure": "a guess, made by putting other elements into another crystal's structure, and relaxing or resizing it with learned potentials"}, "values": {"magnetic_order": "antiferromagnetic", "kind_of_order_is_decided_in_this_method": true, "net_moment_μB_per_formula_unit": 0.0, "site_moments_μB": {"Fe": [3.07, -3.07], "Zr2": [0.06, -0.06]}, "list_of_orders": [{"order": "the ground state's order (spins opposed in half of the Fe–Fe pairs at 6.92 Å, half at 7.27 Å and all at 7.29 Å)", "energy_meV_per_magnetic_atom": -12.4}, {"order": "spins opposed in none of the Fe–Fe pairs at 6.92 Å, all at 7.27 Å and none at 7.29 Å", "energy_meV_per_magnetic_atom": -3.7}, {"order": "parallel spins", "energy_meV_per_magnetic_atom": 0}, {"order": "spins opposed in all of the Fe–Fe pairs at 6.92 Å, all at 7.27 Å and none at 7.29 Å", "energy_meV_per_magnetic_atom": 7.2}]}, "ground_state": {"method": "r²SCAN", "program": "dft", "energy_above_hull_meV_per_atom": 27}, "notes_on_the_results": {"notes": ["By their coarse meshes of k-points, the list's energies can be several meV off.", "Spins are opposed in half of the Fe–Fe pairs at 6.92 Å and in 2/3 at 7.28 Å. The spins form alternating (1 1 −1) layers, 5.6 Å apart. With its spins parallel, the net moment is 2.81 μB per formula unit, which counts the spin outside the spheres too.", "This is the lowest state found from six collinear starts. The list's distances and energies, per Fe, are from rougher runs with fewer k-points, on the structure relaxed from parallel spins. With the two compared states relaxed and with the full k-points, this state lies 6.5 meV per Fe below parallel spins. The list leaves out further states, from +9.2 up."]}}